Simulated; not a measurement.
{"formula": "CH4N5Cl", "space_group": "Cc", "property": "spin–orbit splittings at the band edges", "method": {"name": "r²SCAN with spin–orbit coupling", "program": "dft", "known_error": "In our tests on 11 semiconductors with no atom heavier than tellurium, r²SCAN's split-off energies were typically 5% under the measured ones (in Carrier and Wei, arXiv:cond-mat/0403409), while its gaps are usually too narrow, and its spin splittings have had only one test against measurement (Sakano et al., arXiv:1205.3005)."}, "notes": ["The bands, and so the gap, were made self-consistent with spin–orbit coupling, with no atom moved.", "Coordinates of k are in the reciprocal axes of the conventional cell.", "The remaining notes are on the crystal's structure and ground state.", "In a crystal of molecules, the gap in r²SCAN+rVV10 was typically 35 to 45% narrower than by G₀W₀ in our tests."], "structure": {"cell": {"a": 4.906, "b": 10.819, "c": 9.474, "beta": 95.76}, "sites": [["C", "4a", 0, 0.0547, 0], ["H", "4a", 0.1629, 0.2233, 0.0303], ["H", "4a", 0.2023, 0.4946, 0.1189], ["H", "4a", 0.2807, 0.1418, 0.8875], ["H", "4a", 0.2975, 0.3473, 0.6361], ["N", "4a", 0.1755, 0.1426, 0.9758], ["N", "4a", 0.2057, 0.086, 0.3745], ["N", "4a", 0.3139, 0.4314, 0.5893], ["N", "4a", 0.3756, 0.1256, 0.3177], ["N", "4a", 0.4979, 0.4408, 0.9331], ["Cl", "4a", 0.4713, 0.156, 0.6944]], "relaxed_in": "r²SCAN+rVV10", "starting_structure": "a measured one from the Crystallography Open Database"}, "values": {"r²SCAN_gap_without_the_coupling_eV": 3.91, "r²SCAN_gap_with_the_coupling_eV": 3.91, "valence_top_at": "Γ", "conduction_bottom_at": "near k = (0.5, 0.08, −0.08)", "valence_spin_splitting_meV": 0, "valence_spin_splitting_coefficient_α_eV_Å": "under 0.05", "conduction_spin_splitting_meV": 1}, "ground_state": {"method": "r²SCAN+rVV10", "program": "dft", "energy_above_hull_meV_per_atom": 262, "magnetic_order": "none"}, "notes_on_the_results": {"notes": ["Without the coupling, neither edge is a threefold level that lies clear of the other bands, so no split-off energy is given.", "Spins at the valence edge: the band's two branches lie within 1 meV of each other. Near Γ they have no splitting that is linear in k, or one with a coefficient under 0.05 eV Å. The fit gives about 0.033, which is too small to be resolved here.", "Spins at the conduction edge: the band's two branches lie within 1 meV of each other. The edge is a valley away from the k-points at which time reversal makes them meet, so it has no linear coefficient.", "The remaining notes are on the crystal's structure and ground state.", "Its volume ends 6% smaller than in the measured structure from which it began. The calculation leaves out thermal and zero-point expansion."]}, "run_times": {"this_property": ["r²SCAN single point (22 atoms, 40 k-points): 12 s on 4 vCPUs (AMD EPYC).", "r²SCAN single point (22 atoms, 160 k-points): 9 s on 16 vCPUs (AMD EPYC).", "r²SCAN single point with band energies, 2 runs (22 atoms, 40 k-points): 7 s (bands at 50 k-points) and 12 s (bands at 109 k-points) on 16 vCPUs (AMD EPYC).", "r²SCAN single point with band energies (22 atoms, 40 k-points, bands at 17 k-points): 13 s on 4 vCPUs (AMD EPYC).", "r²SCAN+SOC single point with band energies (22 atoms, 40 k-points, with a search for the band edges over many further k-points): 33 s on 16 vCPUs (AMD EPYC).", "Together these used 18 vCPU-minutes."]}}